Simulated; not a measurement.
{"formula": "C12H10Br2", "space_group": "C2/c", "property": "orbital make-up of the electronic states", "method": {"name": "r²SCAN+rVV10, with Löwdin's projections of the states", "program": "our DFT code", "known_error": "In our tests on 61 crystals, our DFT code and VASP agreed within 0.05 eV on a centre and 1 point on a share nine times in ten, but another choice of orbitals often changes a share by 10 to 60% of itself, and typically moves a centre by 0.1 eV, or by 0.3 for an early metal's d and 0.7 for a metal's p."}, "notes": ["Our DFT code projects the states on free atoms' orbitals, made orthogonal by Löwdin's method, and our own script averages over energy, so counts and shares are approximate.", "A shell's centre is the mean energy of the middle 80% of its filled states, over all its element's atoms, and its marks are the means around their 10% and 90% points. Its count includes its share of the bonds, so a formally empty shell has one too.", "Energies are from the valence-band top, and states are counted down to −12 eV, or −17 for C 2p and Br 4p. A shell may have gaps between its marks, so its centre is a mean and needn't be a level. Weight in a distant band can pull a mark far out, and the centre too.", "The shares of the highest filled and the lowest empty state are means over any states that are degenerate with them. Those within 0.3 eV can differ, since a flatter band nearby can outweigh that state.", "The rest of the states lies in shells that aren't named, such as most elements' outer s, or in no orbital, as between the atoms.", "These states are calculated without spin–orbit coupling, which would split Br 4p.", "The remaining notes are on the crystal's structure and ground state.", "In a crystal of molecules, the gap in r²SCAN+rVV10 was typically 35 to 45% narrower than by G₀W₀ in our tests."], "structure": {"cell": {"a": 20.31, "b": 3.919, "c": 12.621, "beta": 95.69}, "sites": [["C", "8f", 0.0648, 0.1491, 0.354], ["C", "8f", 0.1362, 0.1608, 0.3967], ["C", "8f", 0.1585, 0.3021, 0.4935], ["C", "8f", 0.1843, 0.0217, 0.3358], ["C", "8f", 0.2263, 0.3206, 0.5326], ["C", "8f", 0.2495, 0.4713, 0.6306], ["H", "8f", 0.0348, 0.0176, 0.4087], ["H", "8f", 0.0444, 0.4066, 0.3428], ["H", "8f", 0.0594, 0.0185, 0.2774], ["H", "8f", 0.1675, 0.0955, 0.76], ["H", "8f", 0.2146, 0.4159, 0.1797], ["Br", "8f", 0.0943, 0.4837, 0.5789]], "relaxed_in": "r²SCAN+rVV10", "starting_structure": "a measured one from the Crystallography Open Database"}, "values": {"filled_shells": {"C 2p": {"electrons_per_atom": 3.1, "centre_eV": null, "lower_mark_eV": null, "upper_mark_eV": -1.4}, "H 1s": {"electrons_per_atom": 0.7, "centre_eV": -5.3, "lower_mark_eV": -9.1, "upper_mark_eV": -3.2}, "Br 4p": {"electrons_per_atom": 5.1, "centre_eV": -2.68, "lower_mark_eV": -5.9, "upper_mark_eV": -1.3}}, "shares_within_0.3_eV_of_the_valence_band_top_percent": {"C 2p": 83, "Br 4p": 14, "H 1s": 2, "the rest": 1}, "shares_within_0.3_eV_of_the_conduction_band_bottom_percent": {"C 2p": 90, "H 1s": 3, "Br 4p": 3, "the rest": 5}, "shares_of_the_highest_filled_state_percent": {"C 2p": 82, "Br 4p": 16, "H 1s": 1, "the rest": 1}, "shares_of_the_lowest_empty_state_percent": {"C 2p": 89, "H 1s": 4, "Br 4p": 2, "the rest": 5}}, "ground_state": {"method": "r²SCAN+rVV10", "program": "our DFT code", "energy_above_hull_meV_per_atom": 121, "magnetic_order": "none"}, "notes_on_the_results": {"notes": ["Part of C 2p lies far down, among the s bands, which pull its lower mark down to −11.8 eV, and can pull its centre too, which comes out at −5.43 eV, so neither is given as a value."]}, "run_times": {"this_property": ["Our DFT code, r²SCAN+rVV10 single point with density of states (48 atoms, 147 k-points, 1,125-point k-mesh for the density of states): 3.7 min on 16 vCPUs (Intel Xeon)."]}}